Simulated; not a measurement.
{"formula": "Pt2CuIn", "space_group": "P4/mmm", "property": "Seebeck coefficient against doping and temperature", "of": {"carriers": "electrons"}, "method": {"name": "Boltzmann equation at a constant relaxation time, on HSE06's bands with spin–orbit coupling, as our own script fitted them to its levels and r²SCAN's", "program": "The DFT code and BoltzTraP2 26.3.1", "known_error": "In our tests on five undoped semimetals at 300 K, it had the wrong sign in two, and missed the measured coefficients by 8 to 79 μV/K, while it gave another, Fe₂VAl, a false gap of about 1 eV. In later tests with the DFT code on ScAs and WSi₂, whose bands overlap by over 1 eV, it had the right signs, and missed their small coefficients by up to 7 μV/K. Our only test on a doped crystal whose bands overlap by over 0.1 eV in r²SCAN was Cu₃SbSe₄, which is really a semiconductor, and there it missed measured coefficients by up to 370 μV/K."}, "notes": ["Each mass is that of one parabolic band with as many electrons and the same conductivity or Seebeck coefficient. Those are of the electrons alone, and count the undoped crystal's own among them.", "The values without an axis are for grains of all orientations side by side.", "While one sign of carrier conducts, the coefficient depends on how the relaxation time changes with energy, and not on its length. The second set of values has scattering in proportion to the density of states, which in doped crystals missed measurements by more, nearly always falling short, and sometimes had the wrong sign. Among undoped semimetals it had the measured sign in CoSi, NbP, NbAs, TaAs and ScAs, but on r²SCAN's bands not in Fe₂VAl.", "Doping only moves the Fermi level in the static crystal's bands, which is crude at 10²¹ per cm³. Phonon drag and polarons are left out, and whether the crystal can be so doped or so heated isn't calculated.", "The remaining notes are on the crystal's structure and ground state.", "A real form can lie above another if it is made at high pressure or temperature. DFT can also misrank two forms, as r²SCAN puts rutile above anatase, and hcp Co above bcc."], "caution": "Some of these results are doubtful; see the notes after them.", "values": {"seebeck_coefficient_microvolt_per_K": null}, "structure": {"cell": {"a": 4.042, "c": 3.774}, "sites": [["Pt", "2e", 0, 0.5, 0.5], ["Cu", "1a", 0, 0, 0], ["In", "1c", 0.5, 0.5, 0]], "relaxed_in": "r²SCAN", "starting_structure": "a calculated one from the Materials Project"}, "ground_state": {"method": "r²SCAN", "program": "dft", "energy_above_hull_meV_per_atom": 9, "magnetic_order": "none"}, "notes_on_the_results": {"notes": ["The fit to HSE06's levels misses by more than our check allows. So the figures are only a guide, and aren't counted as this crystal's values.", "The bands are r²SCAN's, corrected by a fit to HSE06's own levels at 82 k-points. Near the edges the fit misses a point that is left out of it by about 76 meV, on average.", "The bands have an overlap of 1.64 eV, against an overlap of 1.16 eV in r²SCAN with spin–orbit coupling. A narrow gap or an overlap can change much with the method, and these results with it.", "Within 0.3 eV of their bottom, the conduction bands have minima at A (one valley). Near the valence band's top the fit misses one of HSE06's own levels by 37 meV. Valleys with a barrier of under 15 meV between them count as one.", "BoltzTraP2 interpolated the bands from 852 k-points that symmetry leaves distinct, and misses further points in and around the overlap by about 8 meV.", "If the real crystal has a gap, even HSE06 may leave it too narrow or closed, since the structure was relaxed without one, which can move the bonds that set it.", "The undoped crystal's own electrons and holes change the coefficient by 10 μV/K or more up to 10²¹ per cm³ at 300 K, up to 10²¹ at 600 K and up to 10²¹ at 900 K, and the second set's often at heavier doping and lower temperature too. Those values, of which some even have their sign reversed, hang on the overlap, and on giving electrons and holes the same relaxation time.", "The undoped values hang on the overlap, and the coefficient above all on the assumption that electrons and holes have the same relaxation time.", "No doping that was calculated gives the coefficient the carriers' own sign, so they have no power factor.", "The remaining notes are on the crystal's structure and ground state.", "The crystal lies 9 meV per atom above another structure of this formula, one from OQMD in space group I4/mmm."]}, "run_times": {"this_property": ["r²SCAN+SOC single point with band energies, 8 runs (4 atoms, 784 k-points): from 10 s (bands at 76 k-points) to 18 s (bands at 135 k-points) on 16 vCPUs, summing to 1.8 min.", "r²SCAN+SOC single point with band energies, 3 runs (4 atoms, 784 k-points): from 23 s (bands at 25 k-points) to 26 s (bands at 16 k-points) on 4 vCPUs (AMD EPYC), summing to 75 s.", "Gaussian-process model of a hybrid's correction to the bands, 5 runs: 1 to 2 s each on 4 vCPUs (Intel Xeon), summing to 7 s.", "HSE06+SOC single point with band energies, 4 runs (4 atoms, 5×5×5 k-mesh, light settings): from 3.6 min (bands at 15 k-points) to 4.4 min (bands at 19 k-points) on 16 vCPUs (AMD EPYC), summing to 17 min.", "BoltzTraP2, band interpolation and Boltzmann transport (4 atoms, 9 bands, 852 irreducible k-points): 47 s on 4 vCPUs (Intel Xeon).", "BoltzTraP2, band interpolation and search for valleys (4 atoms, 9 bands, 852 irreducible k-points): 41 s on 4 vCPUs (Intel Xeon).", "Together these used 5.1 vCPU-hours."]}}